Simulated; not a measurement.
{"formula": "Mn2NiZn", "space_group": "P4mm", "property": "altermagnetism and spin splitting", "method": {"name": "r²SCAN", "program": "dft", "known_error": "Its classing of a given order agreed with a second analysis for all 137 antiferromagnets in our tests, so it is as sure as the calculated order and structure."}, "notes": ["These values belong to the calculated collinear order, which may well not be the real one, and another order would have others.", "The remaining notes are on the crystal's structure and ground state.", "r²SCAN can give a metal moments that are too large, or that the real one lacks, and can choose the wrong order.", "r²SCAN's large moments on Mn made several metals' volumes over 5% too large in our tests."], "structure": {"cell": {"a": 3.071, "c": 5.501}, "sites": [["Mn", "1a", 0, 0, 0], ["Mn", "1b", 0.5, 0.5, 0.2537], ["Ni", "1a", 0, 0, 0.497], ["Zn", "1b", 0.5, 0.5, 0.7268]], "relaxed_in": "r²SCAN", "starting_structure": "a calculated one from the Alexandria database"}, "values": {"is_altermagnet": false, "largest_spin_moment_within_a_sphere_μB": 3.67}, "ground_state": {"method": "r²SCAN", "program": "dft", "energy_above_hull_meV_per_atom": 23, "magnetic_order": "antiferromagnetic"}, "notes_on_the_results": {"notes": ["In the calculated order, spins are opposed in all of the Mn1–Mn2 pairs at 2.58 Å and in none of the Mn1–Mn1 pairs at 3.07 Å. An element's sites are numbered as they come in the structure. The real crystal's pattern can be another.", "It isn't an altermagnet, since a translation takes one spin's atoms to the other's, which makes the two spins' bands the same at every k-point. None of the orders that were searched is one."]}}